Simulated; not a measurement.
{"film": "amorphous In–Ga–Zn oxide (In:Ga:Zn = 10:1:1)", "defect": "one added H", "method": "Plane-wave PAW DFT in VASP 6.6.1, with the potentials In_d, Ga_d_GW, Zn, O and H, at 450 eV, in a periodic amorphous cell of about 72 metal atoms, made self-consistent at the one k-point (¼, ¼, ¼). Each run begins with a rough one in PBEsol, which in a charged cell gives a BRMIX warning, as it starts from neutral atoms. Every run is a single point at a structure that r²SCAN relaxed in our DFT code, in a cell that a learned potential had quenched. A defect's structure is a minimum from a search about one site. It needn't be the lowest there, nor its charge the stable one. The cell has one defect for about 100 O, and a uniform background cancels any charge. Its O are matched to the perfect film's by the least movement, which also names any vacant site, and a distance from the defect is from the nearest of that site and its H. r²SCAN and LAK are meta-GGAs, and HSE06 is a screened hybrid. A shift is a core electron's binding energy, as XPS sees it, less its element's mean in the perfect cell. An initial-state shift has no hole, and is that of the depth of r²SCAN's 1s level, for the metals too. A shift with the hole comes from the cost in total energy of taking an electron from one atom's O 1s, In 3d, Ga 2p or Zn 2p shell and out of the cell, while the valence electrons relax, without spin, and the atoms and the other core electrons are held. That cost less the 1s level's depth is set against its mean over eight O, or two atoms of that metal, drawn at random from the perfect cell, and the difference is added to the initial-state shift. A defect's cell is aligned with the perfect one on the levels of the half of the atoms that lie furthest from the defect. The atoms described are any hydroxyl's O, the nearest metal to any H on metal and, where electrons are trapped, the nearby metal or pair of metals whose spheres gain most s electrons in r²SCAN. Beside an H, those must also match the metals that hold the electrons in our DFT code. If that leaves no O or no metal, the most changed one is added, which is that within 4 Å whose 1s level the defect moves most, up or down. In, Ga and Zn count as bonded to O within 2.65, 2.35 and 2.5 Å, and to H within 2.45, 2.2 and 2.25, and H to O within 1.3.", "film's_making": "The film is modelled by 7 cubic, periodic and stoichiometric cells of 177 atoms, with no surface and no hydrogen of their own. A learned potential cooled each from a melt, at 30 K/ps from 1,900 to 700 K, at no pressure. Most compositions were cooled more slowly, but those like this one then tend to crystallise. 1 more of this film's cells was dropped for beginning to crystallise. r²SCAN relaxed the cells to zero pressure, though a cube keeps a shear stress of about 1 GPa, and aged them: it put a vacancy (neutral, and +2) or a proton at each O, or a hydride beside each metal atom, relaxed, undid that and relaxed again, and kept any form that was over 0.04 eV lower with no O–O or metal–metal bond. A wider search can still find lower ones. A sputtered or ALD film isn't made so, and its structure may differ.", "known_errors": "An initial-state shift can have the wrong sign beside a defect: in our first 450 or so defects, r²SCAN's hole added 0.4 to 1.0 eV at a hydroxyl, and took 0.3 to 1.0 eV from a metal with trapped electrons, 0.2 ± 0.1 from a hydride's metal and 0.1 ± 0.2 from an O beside a vacancy. Beside a charged defect that was alone, with no free carriers, the shifts would be roughly 0.2 eV higher for each positive charge and lower for each negative one, which can be 100% of them, and that isn't added. The few drawn atoms leave the zero of the shifts with a hole unsure by about 0.04 eV, or 8% of a shift of 0.5 eV. In five defects' cells, a cutoff of 600 eV or four k-points moved r²SCAN's shifts by at most 0.01 eV, or 2% of their mean size. Between gases, such shifts were within about 5% of those of PySCF with all electrons, though each metal had only two or three gases. No larger cell was tried, and no second code has repeated a film.", "lab_check": "Against hydroxyls' measured O 1s shifts in eight crystalline hydroxides and oxyhydroxides, r²SCAN's were 14% (0.16 eV) off on average, mostly too small, which passes our bar of 25%. LAK's and HSE06's were 12% off. In amorphous InGaZnO₄, ZnGa₂O₄ and ZnAl₂O₄, seven separations of O 1s from a metal's line, less the same in that metal's own oxide, were 92% (0.23 eV) off in r²SCAN, which misses that bar, though the sources themselves scatter by 0.1 to 0.3 eV. The shifts of metal–metal bonds in GaSe and InSe had the right sign and were 33% too small, but are too few for a test. No shift at a vacancy or a hydride was checked.", "series": "XPS shifts: added H atoms in amorphous In–Ga–Zn oxide (In:Ga:Zn = 10:1:1)", "cell": {"name": "cell 3, site 150", "atoms_with_no_defect": "In60 Ga6 Zn6 O105", "side_Å": 13.24, "film's_density_g/cm³": 6.57}, "charge": "−1", "hydrogen_is": "H on metal", "atoms_within_4_Å_of_the_defect_or_described_below,_by_their_numbers_in_this_cell,_xyz_in_Å": "H 177: 0.00 0.00 0.00; In 13: 1.02 -0.20 1.51; In 23: -0.61 -0.70 -1.66; O 146: 0.39 1.20 -2.19; O 86: -0.29 1.45 2.09; O 77: -2.24 -1.41 -0.39; O 82: 0.87 -2.15 -1.64; O 154: -0.42 -1.46 2.51; O 150: 2.52 -1.40 0.79; Ga 65: -1.79 -2.10 1.35; O 138: -2.21 2.31 0.24; O 88: 0.22 3.27 -0.50; Ga 64: -0.56 3.05 1.23; In 44: -1.33 2.47 -1.83; O 118: 3.22 0.94 -0.83; Zn 70: 2.78 -1.68 -1.18; In 37: 2.04 2.53 -1.35; O 134: -2.79 -0.41 2.16; O 145: -2.42 0.70 -2.53; O 124: 2.51 1.13 2.33; In 51: -3.53 0.75 0.71; In 49: -1.40 0.46 3.51; O 95: -0.27 -0.78 -3.81; O 102: -1.12 -3.73 0.58", "about_this_form": ["The perfect film here is a lower form of the cell, to which the search for this defect led, though the drawn atoms are the first form's.", "This form came from a search for H on metal, which usually isn't the lowest at this charge: in r²SCAN a hydroxyl beside a metal–metal bond is often lower.", "The film doesn't go back once this defect is undone, so its changes include a lasting rearrangement."], "atoms": [{"line": "O 1s of atom 95", "is": "the most changed O within 4 Å", "neighbours_(and_how_many_O_each_metal_has)": "In at 2.05 Å (5 O), In at 2.17 Å (5 O), In at 2.18 Å (6 O), In at 2.26 Å (6 O)", "from_the_defect_Å": 3.9, "in_the_perfect_film": "In at 2.11 Å (5 O), In at 2.12 Å (5 O), In at 2.17 Å (5 O), In at 2.21 Å (6 O)", "moved_from_there_Å": 0.09, "initial-state_shift_in_r²SCAN_eV": 0.2, "of_which_the_change_from_the_perfect_film_eV": -0.49, "shift_with_the_hole_eV": {"r²SCAN": 0.16, "LAK": 0.15, "HSE06": 0.18}}, {"line": "In 3d of atom 13", "is": "the nearest metal to an H on metal", "neighbours": "O at 2.05, 2.15, 2.16 and 2.18 Å; H at 1.84 Å; nearest metal In at 3.21 Å", "from_the_defect_Å": 1.84, "in_the_perfect_film": "O at 2.04, 2.15, 2.16, 2.17 and 2.29 Å; nearest metal In at 3.16 Å", "moved_from_there_Å": 0.62, "initial-state_shift_in_r²SCAN_eV": -0.03, "of_which_the_change_from_the_perfect_film_eV": 0.01, "shift_with_the_hole_eV": {"r²SCAN": -0.16, "LAK": -0.19, "HSE06": -0.17}}], "other_atoms_within_4_Å": {"columns": "the atom (and its neighbours), its distance from the defect in Å, its initial-state shift in r²SCAN, and the change in that from the perfect film, in eV", "rows": ["In 23 (5 O and 1 H, was 5 O) 1.90 0.19 0.22", "O 146 (In4, was In3) 2.52 -0.24 0.03", "O 86 (In2Ga, was In3Ga) 2.56 -0.07 0.09", "O 77 (In2Ga) 2.67 0.29 -0.02", "O 82 (In2Zn) 2.84 -0.78 -0.08", "O 154 (In3Ga, was In2Ga) 2.93 -0.06 0.36", "O 150 (In2Zn) 2.99 -0.58 0.01", "Ga 65 (5 O) 3.07 0.07 0.41", "O 138 (In3Ga) 3.21 0.72 0.05", "O 88 (In3Ga) 3.32 0.44 -0.03", "Ga 64 (5 O) 3.34 0.32 0.08", "In 44 (6 O) 3.35 0.36 -0.30", "O 118 (In3) 3.45 -0.61 -0.18", "Zn 70 (5 O) 3.46 -0.46 -0.06", "In 37 (6 O, was 5 O) 3.52 -0.17 0.18", "O 134 (In3Ga) 3.55 -0.02 0.20", "O 145 (In4) 3.57 0.57 -0.09", "O 124 (In4) 3.61 -0.01 -0.11", "In 51 (4 O) 3.68 0.41 0.01", "In 49 (6 O) 3.80 0.21 0.17", "O 102 (In2GaZn) 3.94 -0.25 0.04"]}, "initial-state_shifts_in_r²SCAN_of_the_cell's_105_O": {"mean_change_from_the_perfect_film_of_the_14_within_4_Å_eV": -0.02, "greatest_eV": {"here": 0.83, "at_the_same_sites_in_the_perfect_film": 0.88}, "number_over_+0.8_eV": {"here": 1, "at_the_same_sites_in_the_perfect_film": 1}}, "rough_addition_to_the_shifts_beside_the_defect_if_it_were_alone,_with_no_background_or_free_carriers,_as_a_point_charge_in_the_film's_calculated_static_permittivity_eV": -0.17, "mean_seconds_for_one_hole_on_16_vCPUs,_with_the_last_two_starting_from_r²SCAN's_orbitals": {"the start in PBEsol": 270, "r²SCAN": 410, "LAK": 573, "HSE06": 2690}, "run_times": ["r²SCAN ground state, with core levels and field gradients, in VASP, 2 runs (177 to 178 atoms): 689 to 966 s each on 16 vCPUs (AMD EPYC, Intel Xeon).", "single points with a core hole in r²SCAN, then LAK, then HSE06, in VASP, 2 runs (178 atoms): 3,858 to 4,034 s each on 16 vCPUs (AMD EPYC, Intel Xeon).", "LAK ground state, with core levels and field gradients, in VASP (178 atoms): 863 s on 16 vCPUs (Intel Xeon).", "HSE06 ground state, with core levels and field gradients, in VASP (178 atoms): 3,583 s on 16 vCPUs (AMD EPYC)."]}